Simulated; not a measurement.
{"formula": "Y2PO", "space_group": "Pmmn", "property": "Bader charges", "method": {"name": "r²SCAN, with Bader's analysis of the density", "program": "our DFT code", "known_error": "In our tests on over 100 crystals, our DFT code's and VASP's mean charges of an element differed by 0.01 e in the median, and by about 0.3 e at most, in perchlorates, where our DFT code's match a calculation with all the electrons."}, "notes": ["Sites are numbered by element in the order of the structure's list, and are given only where an element's atoms differ by 0.05 e or more.", "A Bader charge is not an oxidation state: in a salt it's usually smaller, and in an alloy it also counts how the atoms share the space.", "Our own script averages the atoms' charges, and gives any maximum of the density on a bond between two like atoms of a non-metal or metalloid to those atoms.", "Electrons between the atoms, as in an electride, count as an atom's unless the density has a maximum there."], "values": {"mean_charges_e": {"Y": 1.82, "P": -2.17, "O": -1.46}, "charges_of_unlike_sites_e": {"Y1": 1.57, "Y2": 2.06}, "mean_basin_volumes_Å3": {"Y": 15.6, "P": 33.5, "O": 15.4}}, "structure": {"origin_choice": 2, "cell": {"a": 3.783, "b": 4.139, "c": 10.218}, "sites": [["Y", "2a", 0.25, 0.25, 0.1075], ["Y", "2b", 0.25, 0.75, 0.3983], ["P", "2a", 0.25, 0.25, 0.8287], ["O", "2a", 0.25, 0.25, 0.4798]], "relaxed_in": "r²SCAN", "starting_structure": "a calculated one from the Alexandria database"}, "ground_state": {"method": "r²SCAN", "program": "our DFT code", "energy_above_hull_meV_per_atom": 55, "magnetic_order": "none"}, "run_times": {"this_property": ["Our DFT code, r²SCAN single point with Bader charges (8 atoms, 540 k-points): 23 s on 4 vCPUs (AMD EPYC)."]}}